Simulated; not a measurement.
{"formula": "AgAlTeSe", "space_group": "Cc", "property": "surface energy and band edges", "of": {"face": "(0 1 0)", "termination": "AgTe, with AlSe at 0.22 Å beneath it as cut"}, "method": {"name": "r²SCAN+rVV10 on a slab, with HSE06 for the band edges that are marked so", "program": "dft", "known_error": "In our tests on ten faces, ionisation energies were on average 0.4 eV off in HSE06 and 0.8 in r²SCAN, and up to 1.1 and 1.7 too low (MgO), and seven faces' affinities 0.3 and 0.4 eV off on average, and up to 0.9 and 1.2; the surface energy is untested."}, "notes": ["The cut breaks 4.0 Ag–Se (2.65 Å) and 4.0 Al–Te (2.61 Å) bonds per nm², for the two new faces together.", "The slab is bare and stoichiometric. A learned potential (PET-OMat) chose its cut and starting positions, from which r²SCAN+rVV10 relaxed it, with its middle held. A reconstruction may have been missed.", "The values leave out spin–orbit coupling.", "The remaining notes are on the crystal's structure and ground state.", "r²SCAN+rVV10 puts Cu's and Ag's filled d levels too high, so such a compound's gap is typically 0.6 to 1.1 eV too narrow, and can close."], "values": {"surface_energy_J_per_m2": 0.46, "ionisation_energy_eV": 5.6, "electron_affinity_eV": 3.93, "ionisation_energy_hse06_eV": 5.92, "electron_affinity_hse06_eV": 3.77, "gap_at_face_eV": 1.67, "tensile_surface_stress_averaged_over_directions_N_per_m": 0.8, "outer_atoms_move_out_from_slab_middle_A": {"Ag": -0.7, "Te": 0.53}}, "structure": {"cell": {"a": 8.705, "b": 8.71, "c": 7.09, "beta": 126.13}, "sites": [["Ag", "4a", 0, 0.1357, 0], ["Al", "4a", 0.023, 0.3859, 0.4986], ["Te", "4a", 0.1528, 0.1362, 0.7495], ["Se", "4a", 0.1247, 0.3927, 0.2487]], "relaxed_in": "r²SCAN+rVV10", "starting_structure": "a calculated one from the Open Quantum Materials Database", "slab": {"atoms": 40, "thickness_A": 21.8, "surface_cell": {"a": 7.09, "b": 7.3, "gamma": 105.6}}}, "ground_state": {"method": "r²SCAN+rVV10", "program": "dft", "energy_above_hull_meV_per_atom": 25, "magnetic_order": "none"}, "notes_on_the_results": {"notes": ["Another cut of this face gives 0.49 J/m²."]}, "run_times": {"this_property": ["The learned potential PET-OMat, first guess at the structure, which DFT may not use (8 atoms): 10 s on 4 vCPUs (AMD EPYC).", "The learned potential PET-OMat, screening and relaxations of candidate slabs, 3 runs (at most 128 atoms): from 54 s (1 face) to 3.2 min (14 faces) on 16 vCPUs (Intel Xeon), summing to 5.0 min.", "r²SCAN+rVV10 relaxation in a fixed cell, 12 runs (9 k-points, cell with vacuum): from 21 s (24 atoms, 6 steps) to 44 s (32 atoms, 5 steps) on 16 vCPUs (AMD EPYC), summing to 6.5 min.", "r²SCAN+rVV10 single point, 11 runs: from 12 s (8 atoms, 54 k-points) to 45 s (24 atoms, 9 k-points, cell with vacuum) on 4 vCPUs (AMD EPYC), summing to 4.6 min.", "r²SCAN+rVV10 single point, 14 runs (cell with vacuum): from 16 s (24 atoms, 12 k-points) to 30 s (32 atoms, 12 k-points) on 16 vCPUs (AMD EPYC), summing to 5.0 min.", "r²SCAN+rVV10 single point with band energies, 6 runs (bands at 20 k-points, cell with vacuum): from 44 s (32 atoms, 12 k-points) to 64 s (40 atoms, 9 k-points) on 16 vCPUs (AMD EPYC), summing to 5.3 min.", "r²SCAN+rVV10 single point with band energies, 2 runs (8 atoms, bands at 1 k-point): 7 s (32 k-points) and 9 s (48 k-points) on 4 vCPUs (AMD EPYC).", "HSE06 single point with band energies (8 atoms, 48 k-points, bands at 3 k-points): 20 s on 16 vCPUs (AMD EPYC).", "HSE06 single point, 6 runs (24 atoms, 4 k-points, cell with vacuum): 28 to 34 s each on 16 vCPUs (AMD EPYC), summing to 3.1 min.", "Together these used 7.1 vCPU-hours.", "These runs were for 6 cuts of its faces together."]}}